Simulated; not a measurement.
{"formula": "Hf3TiSb2As2", "space_group": "P3m1", "property": "optical response and colour of a metal", "method": {"name": "r²SCAN", "program": "dft", "known_error": "In our tests on 21 metals, its reflectance near 633 nm missed the measured one by 4 percentage points in the median, but by 19 to 28 in copper, TiN and AuAl₂, and in an earlier test by 38 in VN."}, "notes": ["The spectrum is that of independent particles, without local fields or spin–orbit coupling. The free electrons' damping isn't calculated, but taken as 0.1 eV. The transitions between bands are smeared by 0.1 eV, and their lifetimes, which would smooth peaks and dips, are left out.", "A reflectance is a flat surface's at normal incidence, and the colour is that of its mirror reflection in daylight. They and ε are means over polarisations. The film is free-standing and has that mean ε, and the sunlight is AM1.5G. The sphere is far smaller than the wavelength, and a value for a range is a mean over photon energy.", "The lowest plasmon is taken as the first energy at which ε₁ rises through zero with an ε₂ under 2, or under 5 if that zero is sharp. The strongest peak of energy loss can lie far higher. Over 8 eV ε₁ often grazes zero, so the plasmon can be many eV wide, and another zero could have counted. Its energy hasn't been tested against measurement."], "values": {"unscreened_plasma_energy_of_free_electrons_eV": 2.33, "least_unscreened_plasma_energy_over_polarisations_eV": 1.88, "polarisation_of_plasmon_and_onset": "across c", "lowest_plasmon_eV": 18.64, "interband_onset_eV": null, "reflectance_percent": {"450 nm": 46, "550 nm": 46, "633 nm": 46, "650 nm": 46}, "permittivity_at_633_nm": {"ε1": 5.2, "ε2": 17}, "interband_ε2": {"0.5 eV": 54, "0.75 eV": 41, "1 eV": 34, "1.25 eV": 27, "1.5 eV": 20, "2 eV": 17, "3 eV": 15, "5 eV": 9.4}, "colour_CIELAB": {"L*": 74, "a*": 0, "b*": -1, "C*": 1}, "sunlight_absorbed_by_an_opaque_piece_percent": 48, "daylight_through_a_10_nm_film_percent": 26, "width_of_hyperbolic_range_eV": 0.0, "absorption_of_a_small_sphere_in_water_um2_per_um3": {"400 to 700 nm": 13, "700 to 1350 nm": 6.0}, "mean_interband_ε2_from_800_to_2500_nm": 34}, "structure": {"cell": {"a": 3.866, "c": 13.002}, "sites": [["Hf", "1a", 0, 0, 0], ["Hf", "1a", 0, 0, 0.29], ["Hf", "1b", "1/3", "2/3", 0.5113], ["Ti", "1b", "1/3", "2/3", 0.792], ["Sb", "1a", 0, 0, 0.6566], ["Sb", "1b", "1/3", "2/3", 0.1453], ["As", "1c", "2/3", "1/3", 0.4006], ["As", "1c", "2/3", "1/3", 0.8892]], "relaxed_in": "r²SCAN", "starting_structure": "a calculated one from the Open Quantum Materials Database"}, "ground_state": {"method": "r²SCAN", "program": "dft", "energy_above_hull_meV_per_atom": 1, "magnetic_order": "none"}, "notes_on_the_results": {"notes": ["The free electrons' plasma energy is 2.33 eV (2.5 across c and 1.9 along c). The plasmon is given for light polarised across c, where the crystal conducts best. That polarisation's ε₁ first rises through zero at 0.54 eV, but with an ε₂ of 56 that is too damped to count as a plasmon. The lowest zero that is sharp, or has little loss, is the plasmon at 18.64 eV.", "For light polarised across c, the ε₂ of the transitions between bands is already over 1 at 0.3 eV, the lowest energy that is looked at, so no onset is given. A clear window, in which it stays under 1 just above the plasmon, is looked for only where the plasmon lies under 5 eV.", "At 633 nm, by axis, ε is 4.8 + 13i across c and 6.1 + 25i along c. Depending on the polarisation, it reflects 42% across c and 54% along c, a contrast of 12 points.", "The absorption of a small sphere of it in water has no strong, clear peak between 0.5 and 5 eV, but rises to 47 μm² per μm³ by 5 eV. The sphere's plasmon needs ε₁ near −3.5 and a small ε₂.", "From 2.34 eV to 3.26 eV, ε₁ is negative for one polarisation and positive for another, and that is the widest of several such stretches. But to count as hyperbolic it has to be larger in size than ε₂ in both, and no such range is 0.05 eV wide. Within that stretch it comes nearest at 2.72 eV, where ε is 8.9 + 13i across c and −5.1 + 15i along c."]}, "run_times": {"this_property": ["r²SCAN single point with independent-particle optics (8 atoms, 450 k-points, 146 bands, k·p interpolation between the k-points): 93 s on 4 vCPUs (AMD EPYC)."]}}